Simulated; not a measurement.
{"formula": "Ba2ZrSe4", "space_group": "I4/mmm", "property": "lattice thermal conductivity", "of": {"temperature_K": 300}, "method": {"name": "harmonic phonons by finite displacements in r²SCAN+rVV10", "program": "Our DFT code for the forces and phonopy 4.13 for the interpolation, with our own scripts for the force constants and sums", "known_error": "In our tests of r²SCAN, 11 of 136 crystals with a measured structure had an imaginary mode, and in 7 crystals whose lowest mode was at 20i to 73i cm⁻¹, VASP's lay within 9 cm⁻¹ of it."}, "notes": ["Wavevectors q are in the reciprocal axes of the conventional cell."], "caution": "The crystal's structure or ground state is in some doubt; see the notes after the results.", "structure": {"cell": {"a": 5.169, "c": 16.373}, "sites": [["Ba", "4e", 0, 0, 0.359], ["Zr", "2a", 0, 0, 0], ["Se", "4c", 0, 0.5, 0], ["Se", "4e", 0, 0, 0.1652]], "relaxed_in": "r²SCAN+rVV10", "starting_structure": "a calculated one, made by putting other elements into a structure from the Materials Project or the Crystallography Open Database and relaxing it with the learned potential PET-OMat"}, "values": {"conductivity_W_per_m_K": null}, "ground_state": {"method": "r²SCAN+rVV10", "program": "our DFT code", "energy_above_hull_meV_per_atom": 47, "magnetic_order": "none"}, "notes_on_the_results": {"notes": ["No conductivity was calculated, since the Boltzmann equation needs every phonon to be real.", "There are imaginary modes at 1 of the 4 wavevectors that were calculated. The lowest calculated mode is 32i cm⁻¹ at q = (1/2, 1/2, 0). It has 79% of its kinetic energy on Se and 21% on Ba. Se moves furthest. So the crystal would distort at 0 K, unless zero-point motion prevents it. Heat can make such a structure stable, which harmonic phonons can't show.", "The remaining notes are on the crystal's structure and ground state.", "At its size, the gap in r²SCAN+rVV10 is typically 20 to 40% too narrow, by our tests, and can be under half the real one."]}, "run_times": {"this_property": ["Our DFT code, r²SCAN+rVV10 single point (7 atoms, 256 k-points): 16 s on 4 vCPUs (AMD EPYC).", "Our DFT code, r²SCAN+rVV10 single point, 24 runs: from 11 s (7 atoms, 256 k-points) to 35 s (14 atoms, 128 k-points) on 16 vCPUs (AMD EPYC), summing to 8.8 min.", "Our DFT code, r²SCAN DFPT permittivity and Born charges with their ground state (7 atoms, 200 k-points, 600-point k-mesh for the density and further k-points of its own for the field's response): 60 s on 16 vCPUs (AMD EPYC).", "phonopy, phonon spectrum and thermal properties from given force constants (7 atoms): 2 s on 4 vCPUs (AMD EPYC).", "phonopy, phonon density of states from given force constants (7 atoms): 2 s on 4 vCPUs (AMD EPYC).", "Together these used 2.6 vCPU-hours."]}}